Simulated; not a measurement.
{"formula": "Zr5P2Te4", "space_group": "R-3m", "property": "one free layer's structure and bands, and the energy to peel it off the crystal", "method": {"name": "r²SCAN+rVV10", "program": "dft", "known_error": "In our tests its exfoliation energies lay within the wide scatter of measurements for three crystals and 35% under the one measurement for a fourth, and of gapless layers only graphene has been compared, whose work function it put 0.3 eV too low."}, "notes": ["The layer's values leave out spin–orbit coupling.", "The shortest contact between the crystal's layers is Te–Te.", "The layer was relaxed with about 14 Å of vacuum between its images, keeping its symmetry, and wasn't tested for distortions or unstable vibrations. Its cell is converged to about 0.3% by its stress, with any steps made between relaxations in fixed cells.", "The space group and the ground state are the bulk crystal's, as are the sizes of the errors in the later notes, though their warnings about the method hold for the layer too."], "structure": {"free_layer": {"layer_group_in_its_standard_setting": "p-3m1", "cell": {"a": 3.816, "b": 3.816, "gamma": 120.0}, "columns": ["element", "x", "y", "height_Å"], "atoms": [["Zr", 0.6667, 0.3333, -6.715], ["Zr", 0.0, 0.0, -3.935], ["Zr", 0.0, 0.0, 0.0], ["Zr", 0.0, 0.0, 3.935], ["Zr", 0.3333, 0.6667, 6.715], ["P", 0.3333, 0.6667, -5.299], ["P", 0.6667, 0.3333, 5.299], ["Te", 0.0, 0.0, -8.613], ["Te", 0.6667, 0.3333, -1.906], ["Te", 0.3333, 0.6667, 1.906], ["Te", 0.0, 0.0, 8.613]], "relaxed_in": "r²SCAN+rVV10"}, "bulk_crystal": {"cell": {"a": 3.816, "c": 61.576}, "sites": [["Zr", "3a", 0, 0, 0], ["Zr", "6c", 0, 0, 0.0639], ["Zr", "6c", 0, 0, 0.4425], ["P", "6c", 0, 0, 0.2473], ["Te", "6c", 0, 0, 0.1399], ["Te", "6c", 0, 0, 0.3643]], "relaxed_in": "r²SCAN+rVV10", "starting_structure": "a calculated one from the Materials Project"}}, "values": {"exfoliation_energy_meV_per_Å2": 23.5, "exfoliation_energy_meV_per_atom": 27, "layer_band_gap_eV": 0.0, "layer_states_at_fermi_level_per_eV_per_atom": 0.25, "layer_work_function_eV": 5.31, "layer_magnetic_order": "none", "layer_thickness_between_outermost_nuclei_Å": 17.23, "layer_strain_when_freed_percent": 0.0, "layer_spacing_in_the_crystal_Å": 20.53, "shortest_contact_between_layers_Å": 3.97}, "ground_state": {"method": "r²SCAN+rVV10", "program": "dft", "energy_above_hull_meV_per_atom": 26, "magnetic_order": "none"}, "run_times": {"this_property": ["r²SCAN+rVV10 single point, 9 runs (11 atoms): from 8 s (225 k-points, cell with vacuum) to 32 s (900 k-points) on 16 vCPUs (AMD EPYC), summing to 2.8 min.", "r²SCAN+rVV10 relaxation in a fixed cell, 2 runs (11 atoms, 225 k-points, cell with vacuum, 5 steps): 12 s each on 16 vCPUs (AMD EPYC).", "r²SCAN+rVV10 single point with band energies, 3 runs (11 atoms, 225 k-points, cell with vacuum): from 14 s (bands at 121 k-points) to 31 s (bands at 300 k-points) on 16 vCPUs (AMD EPYC), summing to 60 s.", "Together these used 68 vCPU-minutes."]}}